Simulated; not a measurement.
{"step": "cyclo[CH(O)CH2CH2CHCHCH]* + O* → cyclo[CCHCH(O)CH2CH2CH]* + OH*", "face": "Ru(0001)", "about": "Part of a network of reactions for the thermal atomic layer deposition of Ru on itself. The slab was cut from the crystal at rev-vdW-DF2's lattice (a = 2.711, c = 4.276 Å), and is 6.4 Å thick, with its lowest 50% of atoms held. In rev-vdW-DF2's tests of this slab with Cl, CO and an adatom, a finer k-mesh than the energies' moved an energy of adsorption by up to 0.01 eV (0.5%), a wider cell (where the site was the same) by 0.01 eV (0.6%), and more held layers by 0.07 eV (3.3%), where the percentages are of those energies' mean size.", "method": "Plane-wave PAW DFT in our DFT code. rev-vdW-DF2 made the structures and vibrations, from starts that learned potentials proposed, and r²SCAN+rVV10, optB88-vdW and RPBE are single points on those structures. optB88-vdW is close kin to rev-vdW-DF2, so their agreement shows little, and RPBE has no dispersion, so it binds large fragments too weakly. A star marks what is adsorbed. Each fragment is alone in its cell on a clean face, where a film that grows is crowded and rough. Energies are electronic, with no zero-point energy unless they say so. The slab is Ru64, with its lowest 32 atoms held, in a cell of 1.02 nm² by 25 Å, with a dipole correction. Its k-mesh is 2×2 shifted for structures and 3×3 shifted for energies, which are extrapolated from a Gaussian smearing of 0.2 eV. Each energy had a search for lower electronic states. rev-vdW-DF2's also tested for a magnet, and the other methods have spin only where it found one. Wavenumbers are with the slab held still, so by the reduced mass the stretch of a bond to one of its atoms is too low, by up to about half where that atom is much the lighter. Reactants and products are each at their lowest found, and apart, from runs that aren't among those timed here. Atoms count as bonded within 1.22 times the sum of their covalent radii plus 0.1 Å, and hollows of different stacking aren't told apart.", "search": "The learned potential PET-MAD began 18 scans and 40 guesses with the bonds half made, and refined the lowest, which it also tried at 24 other places. Another learned potential climbed from 32 copies of the lowest tops. DFT tried 3 of the lowest paths, and a lower one may exist. Moves between sites and conformers are taken to be faster than the step. One calculator jumped between all these structures, which is the likely cause of any warning on its trajectory's energy.", "known_errors": ["Against 15 barriers of small molecules on Ru, Rh, Ir and NiAl, derived from measurements (three are those of functionals that match molecular beams, one of them RPBE), the mean absolute error was 0.41 eV (46% of the mean size) in rev-vdW-DF2, 0.50 (55%) in r²SCAN+rVV10, 0.35 (39%) in optB88-vdW and 0.16 (18%) in RPBE. On average rev-vdW-DF2 put the 7 from the gas 0.56 eV (77%) too low, the 5 splittings on the surface 0.29 eV (31%) too low and the 3 recombinations 0.28 eV (22%) too high. In rev-vdW-DF2, 29 differences between them of over 0.2 eV (0.87 on average) were 58% off, and 86% had the right sign. So rev-vdW-DF2 missed our pass mark (0.2 eV and 25%, with differences under 50% off and 85% right in sign). RPBE met it. Trends between faces are barely tested. No measured case had a halogen, a precursor or a large ligand, or was on Mo or a silicide.", "A random 162 steps were searched again on PET-MAD alone, about three times as hard and from another seed. In rev-vdW-DF2 its top was over 0.1 eV lower (about 14% of a typical barrier) in 24, and that much higher in 11. Only 10 of the lower ones were converged saddles that lead to the products, and those were at most 0.5 eV lower.", "As a test of the program alone, VASP made r²SCAN+rVV10 single points on the same structures for 1099 steps of smaller fragments without spin. Its barriers differed from our DFT code's by a mean 0.004 eV (0.6% of their mean size), and by at most 0.03."], "outcome": "The top is a saddle that was converged on DFT's forces, with a negative curvature along its mode. DFT relaxations from its two sides gave the structures before and after it. Those could stop at 0.05 eV/Å, so either may be a shelf and no true minimum.", "top_above_the_reactants_eV": {"rev-vdW-DF2": 1.66, "r²SCAN+rVV10": 1.77, "optB88-vdW": 1.73, "RPBE": 1.68, "range": "0.11 eV, 6% of their mean size (0.11 eV without RPBE)"}, "reaction_energy_eV": {"rev-vdW-DF2": 0.78, "r²SCAN+rVV10": 0.84, "optB88-vdW": 0.81, "RPBE": 0.73, "range": "0.11 eV, 14% of their mean size (0.06 eV without RPBE)", "signs": "agree"}, "rates": {"about": "By transition-state theory, at kT/h over the highest in free energy of the top and the two sides, with no tunnelling, diffusion or count of equivalent paths. Where two fragments meet, a constant is per site, and is to be multiplied by both coverages. The adsorbate's atoms vibrate harmonically on a rigid slab, with imaginary modes and those under 50 cm⁻¹ raised to that, which understates the entropy of what is loosely bound.", "°C": [200, 300, 400], "forward": {"rev-vdW-DF2_zero_point_change_to_the_top_eV": -0.16, "rev-vdW-DF2_prefactor_over_the_top_at_300_°C_per_s": "9.0e+12", "log10_rate_constant_per_s": {"rev-vdW-DF2": [-3.1, -0.2, 1.8], "r²SCAN+rVV10": [-4.3, -1.2, 1.0], "optB88-vdW": [-3.9, -0.9, 1.3], "RPBE": [-3.3, -0.4, 1.7], "range": [1.2, 1.0, 0.8], "range_without_RPBE": [1.2, 1.0, 0.8]}}, "backward": {"rev-vdW-DF2_zero_point_change_to_the_top_eV": -0.11, "rev-vdW-DF2_prefactor_over_the_top_at_300_°C_per_s": "3.8e+12", "log10_rate_constant_per_s": {"rev-vdW-DF2": [4.4, 5.8, 6.8], "r²SCAN+rVV10": [3.9, 5.4, 6.5], "optB88-vdW": [4.0, 5.5, 6.5], "RPBE": [3.7, 5.3, 6.4], "range": [0.7, 0.5, 0.4], "range_without_RPBE": [0.5, 0.4, 0.3]}}}, "in_rev-vdW-DF2": {"apart": {"cyclo[CH(O)CH2CH2CHCHCH]*": "O to 2 Ru; C to 1 Ru (×2); C to 2 Ru", "O*": "O to 3 Ru", "OH*": "O to 3 Ru", "cyclo[CCHCH(O)CH2CH2CH]*": "O to 2 Ru; C to 1 Ru (×2); C to 3 Ru"}, "along_the_path": {"before": {"eV_against_the_top_on_the_structures_mesh": -1.52, "parting_C6–H7_Å": 1.1, "forming_H7–O16_Å": 2.47, "bonded": "O to 2 Ru; C to 1 Ru (×3); O to 3 Ru"}, "top": {"eV_against_the_top_on_the_structures_mesh": 0.0, "parting_C6–H7_Å": 1.54, "forming_H7–O16_Å": 1.25, "bonded": "O to 2 Ru; C to 1 Ru (×2); C to 3 Ru; H to 1 Ru; O to 3 Ru"}, "after": {"eV_against_the_top_on_the_structures_mesh": -0.75, "parting_C6–H7_Å": 3.02, "forming_H7–O16_Å": 0.98, "bonded": "O to 2 Ru; C to 1 Ru (×2); C to 3 Ru; O to 3 Ru"}}, "at_the_top": {"bonds_to_the_slab_Å": {"O1–Ru(s)": [2.11, 2.18], "C4–Ru(s)": [2.11], "C6–Ru(s)": [2.27, 2.33, 2.51], "H7–Ru(s)": [1.92], "C8–Ru(s)": [2.2], "O16–Ru(s)": [2.08, 2.13, 2.15]}, "own_bonds_Å": {"O1–C2": 1.46, "C2–C4": 1.53, "C4–C6": 1.47, "C6–C8": 1.44, "C8–C10": 1.53, "C2–C13": 1.53, "C10–C13": 1.53, "H7–O16": 1.25}, "bader_charge_e": -1.52, "bader_charges_e": {"O1": -0.97, "C2": 0.46, "C4": -0.15, "C6": -0.37, "C8": -0.13, "C10": 0.04, "C13": 0.05, "O16": -0.94}, "work_function_eV": {"clean": 5.3, "with_it": 4.46}, "d_band_centre_of_the_bonded_atoms_when_clean_eV": -1.46, "largest_move_of_a_slab_atom_Å": 0.12, "wavenumbers_cm-1": "1531i 96 124 174 191 216 292 298 307 328 364 409 431 458 530 575 621 716 734 789 799 852 873 905 932 992 1022 1056 1085 1154 1161 1223 1252 1272 1290 1302 1319 1334 1404 1409 1418 2855 2920 2931 2954 2979 2981 3001", "structure_Å": "O1 0.00 0.00 1.73; C2 -0.96 -0.55 2.68; H3 -0.40 -1.35 3.21; C4 -2.20 -1.18 2.04; H5 -2.42 -2.18 2.44; C6 -3.38 -0.35 1.79; H7 -4.90 -0.59 1.90; C8 -3.41 1.03 2.22; H9 -4.40 1.46 2.41; C10 -2.29 1.59 3.09; H11 -1.69 2.31 2.50; H12 -2.74 2.19 3.90; C13 -1.38 0.52 3.68; H14 -0.48 0.99 4.12; H15 -1.90 0.00 4.50; O16 -6.05 -0.35 1.46; Ru(s) 0.73 -1.20 0.07; Ru(s) -0.58 1.08 0.01; Ru(s) -1.98 -1.28 -0.06; Ru(s) -4.62 -1.25 0.11; Ru(s) -3.28 1.16 0.03; Ru(s) -7.38 -1.26 0.07; Ru(s) -6.04 1.18 0.04"}}, "run_times": ["a search for a fragment's poses with the learned potential PET-MAD (79 atoms): 417 s on 16 vCPUs (AMD EPYC).", "a search for a step's saddles with the learned potential PET-MAD (80 atoms): 1,536 s on 16 vCPUs (AMD EPYC).", "rev-vdW-DF2 search for a saddle and its ends in our DFT code, with the learned potential PET-MAD choosing the steps (80 atoms): 715 s on 16 vCPUs (AMD EPYC).", "rev-vdW-DF2 relaxation of a slab in our DFT code (64 atoms): 29 s on 16 vCPUs (AMD EPYC).", "rev-vdW-DF2 single point on a slab in our DFT code, with a search for lower electronic states, 3 runs (64 to 80 atoms): 18 to 413 s each on 16 vCPUs (AMD EPYC).", "r²SCAN+rVV10 single point on a slab in our DFT code, with a search for lower electronic states, 2 runs (64 to 80 atoms): 115 to 198 s each on 16 vCPUs (AMD EPYC).", "optB88-vdW single point on a slab in our DFT code, with a search for lower electronic states, 2 runs (64 to 80 atoms): 35 to 73 s each on 16 vCPUs (AMD EPYC).", "RPBE single point on a slab in our DFT code, with a search for lower electronic states, 2 runs (64 to 80 atoms): 31 to 64 s each on 16 vCPUs (AMD EPYC).", "searches for saddles and their ends with a learned potential, and not DFT (80 atoms): 9 s on one shared H100.", "rev-vdW-DF2 force constants of an adsorbate by finite differences in our DFT code, 3 runs (80 atoms): 576 to 702 s each on 16 vCPUs (AMD EPYC)."]}